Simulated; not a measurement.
{"formula": "PdSe2O5", "space_group": "C2/c", "property": "point defect", "of": {"defect": "F on O's site", "site": ["O", "8f", 0.1296, 0.2299, 0.1266]}, "method": {"name": "HSE06 supercell at one k-point, with the atoms held where r²SCAN+rVV10 left them after a search in PBEsol, and corrected for its size", "program": "VASP 6.6.1, with our DFT code for the band gap and the permittivities, and pydefect 0.10.1 for the correction", "known_error": "Twenty donors' levels were 0.13 eV from measured ones on average, but the eight deeper than 0.1 eV were 0.3 off and the worst 1.2."}, "notes": ["Charges from +1 to −1 were calculated, in a supercell of 80 atoms whose images lie 10.4 Å apart. There, at one mean-value k-point, away from Γ, VASP relaxed 13 defect structures with PBEsol, and then, with r²SCAN+rVV10, the best at each charge that the defect held. A relaxation stops, often at its first step in the second functional, once it is predicted to gain under 4 meV more in the first or 8 meV in the second, and that gain is counted. One that runs out of steps may have up to 50 meV left. The size correction (after Kumagai and Oba) uses a static permittivity of 5.7 to 8.3 by axis. Of three sites it is on the one that is lowest at a charge of +1, by 0.01 and 0.04 eV in PBEsol. Its other charges were started only there, and on another site its levels may differ.", "Only the nearest neighbours are listed, so longer bonds may be left out.", "In such a compound of Pd, HSE06's gap may be too wide as well as too narrow, and the levels' depths err with it.", "The remaining notes are on the crystal's structure and ground state.", "In our tests on compounds of Rh, Ir, Pd, Pt or Au with oxygen or a halogen, the gap in r²SCAN+rVV10 was typically 30 to 50% narrower than HSE06's, which may itself be too wide."], "values": {"host_band_gap_eV": 2.85, "stable_charges": [1, 0, -1], "transition_levels": [{"charges": "+1/0", "above_valence_band_eV": 1.75, "below_conduction_band_eV": 1.1}, {"charges": "0/-1", "above_valence_band_eV": 2.24, "below_conduction_band_eV": 0.62}]}, "structure": {"cell": {"a": 12.172, "b": 5.598, "c": 7.065, "beta": 107.59}, "sites": [["Pd", "4a", 0, 0, 0], ["Se", "8f", 0.1397, 0.4115, 0.3208], ["O", "4e", 0, 0.5509, 0.25], ["O", "8f", 0.1296, 0.2299, 0.1266], ["O", "8f", 0.1292, 0.2314, 0.5076]], "relaxed_in": "r²SCAN+rVV10", "starting_structure": "a measured one from the Crystallography Open Database"}, "ground_state": {"method": "r²SCAN+rVV10", "program": "our DFT code", "energy_above_hull_meV_per_atom": 0, "magnetic_order": "none"}, "notes_on_the_results": {"notes": ["VASP then ran HSE06 on three of the defect's structures and on the perfect cell, with the atoms held. Those are the states that were stable in r²SCAN or might become so, and the hybrid hasn't tested any other charge. The valence-band top is the perfect cell's highest level, moved by r²SCAN's step from its k-point to the true top, and the gap of 2.9 eV is HSE06's by our DFT code.", "As the Fermi level rises through the gap, the defect's charge goes from +1 to 0, then −1. (+1/0) lies 1.75 eV above the valence-band top and 1.10 eV below the conduction-band bottom. (0/−1) lies 2.24 eV above the valence-band top and 0.62 eV below the conduction-band bottom.", "Counting from the valence-band top, the study from r²SCAN+rVV10's energies, in the same gap, has (+1/0) at 1.64 eV; (0/−1) at 2.04 eV.", "At a charge of +1, it has 1 Se at 1.97 Å and 1 Pd at 2.10 Å, where O had 1 Se at 1.68 Å and 1 Pd at 2.02 Å. At a charge of 0, with one unpaired electron and 59% of the atoms' spin on one Se, it has 1 Pd at 1.97 Å and 1 Se at 2.38 Å, where O had 1 Se at 1.68 Å and 1 Pd at 2.02 Å, and lies 0.4 Å off the site. At a charge of −1, it has 1 Pd at 2.02 Å and 1 Se at 2.40 Å, where O had 1 Se at 1.68 Å and 1 Pd at 2.02 Å (of which 1 Se is now 2.47 Å away), and lies 0.9 Å off the site."]}, "run_times": {"this_property": ["Our DFT code, r²SCAN single point, 2 runs (16 atoms): 14 s (48 k-points) and 14 s (200 k-points) on 4 vCPUs.", "Our DFT code, r²SCAN single point with band energies (16 atoms, 48 k-points, bands at 88 k-points): 10 s on 16 vCPUs (AMD EPYC).", "Our DFT code, r²SCAN single point with band energies, 2 runs (16 atoms): 13 s (48 k-points, bands at 26 k-points) and 14 s (108 k-points, bands at 4 k-points) on 4 vCPUs.", "Our DFT code, HSE06 single point with band energies (16 atoms, 75 k-points, bands at 2 k-points): 1.8 min on 16 vCPUs (AMD EPYC).", "Our DFT code, r²SCAN DFPT Γ-point phonons, permittivity and Born charges with their ground state (16 atoms, 120 k-points, further k-points of its own for the field's response): 1.9 min on 16 vCPUs (AMD EPYC).", "pydefect, finite-size charge corrections, 14 runs: 2 to 3 s each on 4 vCPUs (AMD EPYC), summing to 34 s.", "Its runs, timed or not, include those on the perfect crystal, and the semilocal search for the defect's structures."]}}